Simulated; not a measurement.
{"formula": "RbGaCr2O8", "space_group": "C2/m", "property": "orbital make-up of the electronic states", "method": {"name": "r²SCAN, with Löwdin's projections of the states", "program": "our DFT code", "known_error": "In our tests on 61 crystals, our DFT code and VASP agreed within 0.05 eV on a centre and 1 point on a share nine times in ten, but another choice of orbitals often changes a share by 10 to 60% of itself, and typically moves a centre by 0.1 eV, or by 0.3 for an early metal's d and 0.7 for a metal's p."}, "notes": ["Our DFT code projects the states on free atoms' orbitals, made orthogonal by Löwdin's method, and our own script averages over energy, so counts and shares are approximate.", "A shell's centre is the mean energy of the middle 80% of its filled states, over all its element's atoms, and its marks are the means around their 10% and 90% points. Its count includes its share of the bonds, so a formally empty shell has one too.", "What a shell has below the lowest energy that is counted, as in the 2s bands of N, O and F, is left out, so its count can be short.", "Energies are from the valence-band top, and states are counted down to −12 eV, or −17 for Rb 4p and Ga 4s. A shell may have gaps between its marks, so its centre is a mean and needn't be a level. Weight in a distant band can pull a mark far out, and the centre too.", "The shares of the highest filled and the lowest empty state are means over any states that are degenerate with them. Those within 0.3 eV can differ, since a flatter band nearby can outweigh that state.", "The rest of the states lies in shells that aren't named, such as most elements' outer s, or in no orbital, as between the atoms. Most metals' empty p shells aren't projected on, so their neighbours' counts and shares take in part of that weight.", "These states are calculated without spin–orbit coupling, which would split Rb 4p.", "The remaining notes are on the crystal's structure and ground state.", "In a chromate or an alkali metal's vanadate, the gap in r²SCAN can be too wide, as four were by 15 to 23% in our tests."], "structure": {"cell": {"a": 8.59, "b": 5.442, "c": 8.035, "beta": 95.94}, "sites": [["Rb", "2a", 0, 0, 0], ["Ga", "2c", 0, 0, 0.5], ["Cr", "4i", 0.3771, 0, 0.695], ["O", "4i", 0.2278, 0, 0.5518], ["O", "4i", 0.3231, 0, 0.8794], ["O", "8j", 0.0159, 0.2491, 0.327]], "relaxed_in": "r²SCAN", "starting_structure": "a calculated one from the Materials Cloud three-dimensional crystals database, as copied in the data set Massive Atomic Diversity"}, "values": {"filled_shells": {"Rb 4p": {"electrons_per_atom": 6.0, "centre_eV": -7.96, "lower_mark_eV": -8.0, "upper_mark_eV": -7.8}, "Ga 4s": {"electrons_per_atom": 0.4, "centre_eV": -6.29, "lower_mark_eV": -6.4, "upper_mark_eV": -4.6}, "Ga 4p": {"electrons_per_atom": 0.7, "centre_eV": -4.34, "lower_mark_eV": -4.9, "upper_mark_eV": -2.0}, "Cr 3d": {"electrons_per_atom": 3.9, "centre_eV": -3.63, "lower_mark_eV": -4.9, "upper_mark_eV": -2.6}, "O 2p": {"electrons_per_atom": 4.7, "centre_eV": -2.13, "lower_mark_eV": -4.5, "upper_mark_eV": -0.5}}, "shares_within_0.3_eV_of_the_valence_band_top_percent": {"O 2p": 99, "the rest": 1}, "shares_within_0.3_eV_of_the_conduction_band_bottom_percent": {"Cr 3d": 56, "O 2p": 34, "Ga 4s": 3, "Ga 4p": 1, "the rest": 6}, "shares_of_the_highest_filled_state_percent": {"O 2p": 99}, "shares_of_the_lowest_empty_state_percent": {"Cr 3d": 57, "O 2p": 30, "Ga 4s": 4, "Ga 4p": 2, "the rest": 6}}, "ground_state": {"method": "r²SCAN", "program": "our DFT code", "energy_above_hull_meV_per_atom": 0, "magnetic_order": "none"}, "notes_on_the_results": {"notes": ["The highest energy at which Rb 4p holds most of the states is −7.84 eV, and the next band begins 1.45 eV above that."]}, "run_times": {"this_property": ["Our DFT code, r²SCAN single point with density of states (12 atoms, 144 k-points, 1,008-point k-mesh for the density of states): 18 s on 16 vCPUs (AMD EPYC)."]}}